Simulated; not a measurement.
{"formula": "Ni2ZrAl", "space_group": "Fm-3m", "property": "relaxed structure and ground state", "method": {"name": "PBE", "program": "dft", "in_general": "The crystal is relaxed with density functional theory in a plane-wave PAW code, using PBE, a GGA functional, with spin. DFT starts from a learned potential's guess (PET-MAD or PET-OMat) where that lies near the starting structure, and from the starting structure too where the guess goes far. A few collinear magnetic orders are tried wherever a moment survives, and the relaxation keeps the starting symmetry unless such an order lowers it. All this is at 0 K, for perfectly ordered crystals, without zero-point energy, spin–orbit coupling, a Hubbard U or long-range dispersion forces."}, "structure": {"cell": {"a": 6.129}, "sites": [["Ni", "8c", 0.25, 0.25, 0.25], ["Zr", "4a", 0, 0, 0], ["Al", "4b", 0.5, 0.5, 0.5]], "relaxed_in": "PBE", "starting_structure": "a calculated one from the Materials Project", "before_relaxation": {"space_group": "Fm-3m", "cell": {"a": 6.08}, "sites": [["Ni", "8c", 0.25, 0.25, 0.25], ["Zr", "4a", 0, 0, 0], ["Al", "4b", 0.5, 0.5, 0.5]]}}, "values": {"volume_Å3_per_atom": 14.39, "density_g_per_cm3": 6.8, "formation_energy_eV_per_atom": -0.611, "band_gap_eV": 0.0, "magnetic_order": "none"}, "notes_on_the_results": {"notes": ["Relaxed Ni₂ZrAl: space group Fm-3m, 4 atoms in the primitive cell, 14.39 Å³ per atom, 6.80 g/cm³", "Neighbours: Ni has 4 Al at 2.65 Å, 4 Zr at 2.65 Å and 6 Ni at 3.06 Å. Zr has 8 Ni at 2.65 Å and 6 Al at 3.06 Å. Al has 8 Ni at 2.65 Å and 6 Zr at 3.06 Å.", "Formation energy: −0.611 eV per atom, from ferromagnetic fcc Ni (space group Fm-3m), hcp Zr (space group P6_3/mmc) and fcc Al (space group Fm-3m).", "Magnetism: no moments. No lower state came from starting with parallel or opposed spins.", "Band gap (PBE): none, so it is a metal. The density of states at the Fermi level, averaged over about 0.1 eV, is 0.83 per eV per atom."]}, "run_times": {"this_calculation": ["PBE single point, 15 runs: from 3 s (4 atoms, 8×8×8 k-mesh, spin-polarised, light settings) to 7 s (8 atoms, 256 k-points, spin-polarised, light settings) on 4 vCPUs (AMD EPYC), summing to 68 s.", "PBE relaxation, 2 runs (4 atoms): 5 s (9×9×9 k-mesh, 5 steps) and 6 s (15×15×15 k-mesh, 4 steps) on 4 vCPUs (AMD EPYC).", "PBE single point with band energies (4 atoms, 9×9×9 k-mesh, bands at 132 k-points): 5 s on 4 vCPUs (AMD EPYC).", "Together these used 5.6 vCPU-minutes."]}}